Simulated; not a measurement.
{"defect": "a dangling bond on Si, backed by two C and one N", "passivant": "Br", "place": "0.7 Å into the 4H-SiC from interface 2, 4H-SiC(11-20) under nitrided SiO₂", "stack": "nitrided SiO₂ on 4H-SiC(11-20)", "series": ["one dangling bond's passivants (at H164, a dangling bond on Si, backed by two C and one N) in a stack of nitrided SiO₂ on 4H-SiC(11-20), by the passivant"], "model": "The clean cell has 251 atoms and is 10.7 × 10.1 Å in the plane. It repeats 15 Å of 4H-SiC and 12 Å of amorphous SiO₂, with no vacuum. In the plane the 4H-SiC has r²SCAN's lattice constant (a = 3.078 Å). The film is one small, fully bonded network of about 2.3 g/cm³, which stands in for the glass. Each face has seven Si–O and one C–Si bonds to the film, with six threefold N atoms in place of C. The cell is one of 48 networks that were annealed by switching bonds under a model of springs, with four H atoms on chosen sorts of site. The learned potential PET-MAD relaxed the lowest, and r²SCAN chose among eight for a low energy, a clean gap, a small field in the channel and a usual density. The cell was aged until 47 anneals and pushes with PET-MAD proposed nothing that r²SCAN put 0.01 eV lower. r²SCAN then relaxed its atoms and its period. A real interface has many local structures, and this is only one.", "method": "Plane-wave PAW DFT in our DFT code, with waves that fade out about a cutoff of 510 eV and end at 561, the one k-point (¼, ¼, ¼) and 0.01 eV of Gaussian smearing. The meta-GGA r²SCAN and the screened hybrid HSE06 each relaxed all the atoms, at a fixed lattice. The learned potential PET-MAD, which knows no charge, relaxed 12 starts of the bare defect and 40 with the passivant, and proposed their forms. Rough neutral single points, and then the relaxed states' orbitals, suggested which charges could be stable with the Fermi level between about -1.6 and 4.7 eV on HSE06's scale below. No charge past ±4 was tried, nor past ±2 in a cell that differs from the clean one only by an O atom or an added H. r²SCAN relaxed the likeliest forms, and any that were built by rule, with the charge +1, 0 or −1 when bare and +1 or 0 with the passivant. In each charge that the passivated one held, it also relaxed any new form among the lowest two that another learned potential found from those forms and 32 or more distortions. For the passivated defect that search had two rounds, whose starts and forms are counted together, repeats included. The second had more and other distortions, and handed up to twice as many forms to r²SCAN. HSE06 relaxed the lowest of them, and further starts. Each charge's lowest state was then solved again with a free spin and a search for lower electronic states. A charge counts only if it stays at the defect, and its periodic images are removed by this study's own solution of Komsa and Pasquarello's model for layered dielectrics. The single points are only of the charges that HSE06 holds. So small a cell can't show a shallow level. A layer's band edges are calculated apart, in the same functional on a k-mesh, and lined up by the potential at its inner atoms. They are the bulk material's, and lack a thin layer's confinement, though a monolayer's are those of the lone sheet. A crystal's have r²SCAN's shift from spin–orbit coupling, which nothing else has, and a glass's lie in the tails of its bands. No energy has vibrations or temperature.", "known_errors": "Against 10 measured activation energies of H₂'s reaction with dangling bonds and of the H's loss, with zero-point terms, HSE06 was 0.35 eV off on average (16% of their size). That missed our marks, but beat predicting no change between like cases. The others' mean misses were: HISS 0.36 eV (17%), r²SCAN 0.39 eV (18%). At the Si and Ge of a channel, its barriers counted from H₂ in the gas were on average 0.33 eV too low (21%), and its energies to free an H atom 0.48 eV too high (18%). Some of the measured barriers count from H₂ dissolved in the oxide, which could move that first error by 0.1 eV (6%) either way. Those are all in Si, SiGe, SiC or SiO₂, and no other material's, passivant's or step's energy was checked. r²SCAN's anharmonic X–H stretches were on average 2.6% from 12 measured ones, some of them on free surfaces. That failed our check, as it did no better between like cases than predicting no change. Against 10 measured levels of dangling bonds at Si and SiC under SiO₂, HSE06 was 0.58 eV off on average (28% of the gap). That failed our check, as it did no better between like cases than predicting no change. On Si its +1/0 levels were on average 0.31 eV too low (28%), and its 0/−1 levels 0.13 eV too high (12%). On SiC those of a C adatom over a second-layer C, which may not be the measured centre, were 2.01 eV too high (62%). On the hollow site, which was tried afterwards, its +1/0 level was 0.43 eV too low (13%), and its 0/−1 level 0.92 eV too high (28%). Against 46 measured levels of main-group defects in bulk crystals, placed in the middle of such stacks' channels, HSE06 gave a value for 43, and was 0.13 eV off on average (7% of the gap). That missed our marks, but beat predicting no change between like cases. Against 24 measured levels of transition metals placed likewise, HSE06 was 0.18 eV off on average (13% of the gap). That passed our check. Against 9 measured levels in insulators, which are less surely assigned, HSE06 gave a value for 7, and was 0.54 eV off on average (8% of the insulator's calculated gap), mostly too low. That missed our marks, but beat predicting no change between like cases. Against 36 measured valence offsets at insulators, HSE06 was 0.73 eV off on average (36% of their size), mostly too low. That missed our marks, but beat predicting no change between like cases. HSE06's isotropic hyperfine couplings were a median of 22% from 9 measured ones. That missed our marks, but beat predicting no change between like cases. A 4×4 k-mesh moved r²SCAN's formation energies of seven defects by up to 0.03 eV (about 1%) in a stack on Si that is 12 Å wide, and a Si vacancy's by 0.18 eV (about 5%) in one of 11 Å. The search for forms had one round unless the method says two, and it can miss a lower one, above all in a glass. After one round, a harder search put some charge over 0.1 eV lower in r²SCAN in 18 of 70 random defects, by 0.55 eV on average (19% of those formation energies) and up to 1.3. After two, a third round did so in 8 of 50 others, by 0.47 eV on average (23% of those formation energies) and up to 1.0. A state with fewer than two unpaired electrons had our DFT code's light search for lower electronic states, and its standard one lowered none of 180 such states. In 139 defects, VASP's r²SCAN levels on the same structures differed by 0.02 eV on average (0.8% of the first layer's HSE06 gap). In 73 cases drawn at random, a wider search from another seed found a passivated form over 0.1 eV lower in r²SCAN for 21, by up to 3.44 eV (74% of its binding energy). In 69 cases, VASP's r²SCAN binding energy on the same structures differed by 0.03 eV on average (0.5%).", "notes": ["The stack was built round an H atom at this site, so a larger passivant may have less room than one that was there as the insulator grew.", "In each charge the search preferred forms in which the passivant stays as a cap on that atom. One with other bonds can be lower.", "With the passivant: Other charges were tried only in r²SCAN, which gave none that HSE06 took up. This cell can't show a shallow level.", "With the passivant: The defect may have further levels in its own layer's wider gap, since a charge whose orbital lies in the bands of 4H-SiC can't be kept on it here."], "conventions": "Edges, levels and orbitals count from each functional's own valence edge of 4H-SiC, where that layer comes nearest to the bare defect. A built-in field makes that edge vary with depth, which moves any energy that changes the charge. A binding energy is what it takes to remove the passivant, and a reaction energy is negative where passivation gives energy off. An energy at an edge or at mid-gap has the Fermi level there in 4H-SiC, and each defect in its lowest held charge. Atoms keep their numbers in the clean stack, added ones follow those, and z runs across the layers. Each near atom is at its periodic image nearest the defect, so a bond may cross the cell's edge. An IAO charge is an atom's charge in our DFT code's intrinsic atomic orbitals.", "band_edges_eV": {"HSE06": {"4H-SiC": {"valence": 0.0, "conduction": 3.13}, "amorphous SiO₂": {"valence": -2.6, "conduction": 4.88}}, "HISS": {"4H-SiC": {"valence": 0.0, "conduction": 3.67}, "amorphous SiO₂": {"valence": -2.97, "conduction": 5.57}}, "TASK": {"4H-SiC": {"valence": 0.0, "conduction": 2.96}, "amorphous SiO₂": {"valence": -2.42, "conduction": 6.07}}, "r²SCAN": {"4H-SiC": {"valence": 0.0, "conduction": 2.6}, "amorphous SiO₂": {"valence": -2.16, "conduction": 4.2}}, "G₀W₀ from HSE06, in the bulk crystal, on HSE06's scale, with no like correction to the defect's levels": {"known_error": "G₀W₀'s edges aren't shown to be better than the hybrids'. It has no vertex terms or vibrations, its gap of Si is 1.41 eV, or 26% over the 1.12 measured at room temperature, and a start from r²SCAN made seven crystals' gaps 6 to 15% narrower.", "4H-SiC": {"valence": -0.68, "conduction": 3.01}}}, "binding_energy_eV": {"against a free Br atom": {"with both in charge 0": {"HSE06": 2.72, "HISS": 2.86, "r²SCAN": 2.91}, "at the valence edge": {"HSE06": 1.31, "HISS": 1.2, "r²SCAN": 1.98}, "at mid-gap": {"HSE06": 2.72, "HISS": 2.86, "r²SCAN": 2.91}, "at the conduction edge": {"HSE06": 2.35, "HISS": 2.41, "r²SCAN": 2.68}}}, "reaction_energy_at_mid-gap_eV": {"exchanging atoms with Br₂ molecules": {"HSE06": -1.58, "HISS": -1.79, "r²SCAN": -1.76}, "from HBr, giving off 1/2 H₂": {"HSE06": -1.04, "HISS": -1.23, "r²SCAN": -1.23}}, "effect on the gap of 4H-SiC": {"bare, it has a deep level in the gap; with the passivant, it is neutral across the gap": ["HSE06", "HISS", "r²SCAN"]}, "lowest_held_charges_as_the_Fermi_level_rises_through_that_gap": {"bare": {"HSE06": ["+1", "0", "−1"], "HISS": ["+1", "0", "−1"], "TASK": ["+1", "0", "−1"], "r²SCAN": ["+1", "0", "−1"]}, "passivated": {"HSE06": ["0"], "HISS": ["0"], "r²SCAN": ["0"]}}, "charge_transition_levels_eV": {"bare": {"+1/0": {"HSE06": 1.41, "HISS": 1.66, "TASK": 1.07, "r²SCAN": 0.93}, "0/−1": {"HSE06": 2.77, "HISS": 3.23, "TASK": 2.63, "r²SCAN": 2.37}}, "passivated": "No deep level was found."}, "agreement_of_the_functionals": {"spread_of_the_binding_energy_at_mid-gap": "0.19 eV, or 7% of HSE06's binding energy", "all_give_the_reaction_with_the_elements_one_sign": true, "all_give_one_effect_on_the_gap": true}, "bare_at_mid-gap_in_HSE06": [{"charge": "0", "net_spin_moment_mu_B": 1, "atoms": [{"atom": "Si1", "bonds_angstrom": {"N2": 1.78, "C20": 1.91, "C8": 1.935}, "bond_angles_degrees": [106.2, 108.5, 115.8], "iao_charge": 0.86, "iao_charge_in_the_clean_stack": 1.02}], "largest_move_of_a_host_atom_angstrom": {"within 5 Å": 0.01, "beyond": 0.01}, "hirshfeld_spins": {"Si1": 0.6}, "hyperfine_couplings_MHz": [{"atom": "Si1", "isotope": "Si-29", "isotropic": -722.8, "principal_values": [-861.8, -653.7, -652.9]}, {"atom": "C20", "isotope": "C-13", "isotropic": 35.4, "principal_values": [29.4, 29.8, 47.1]}, {"atom": "C8", "isotope": "C-13", "isotropic": 34.1, "principal_values": [28.0, 28.3, 46.1]}, {"atom": "Si21", "isotope": "Si-29", "isotropic": -26.0, "principal_values": [-31.3, -23.6, -23.0]}], "localised_orbitals": [{"eV": 0.82, "spin": "up", "filling": 1.0, "share_on_the_near_atoms": 0.86, "largest_shares": {"Si1": 0.5, "C20": 0.09, "C8": 0.08}}, {"eV": 3.35, "spin": "down", "filling": 0.0, "share_on_the_near_atoms": 0.79, "largest_shares": {"Si1": 0.46}}], "included_correction_for_periodic_images_eV": 0.0}], "passivated_in_HSE06": [{"charge": "0", "net_spin_moment_mu_B": 0, "atoms": [{"atom": "Br252", "bonds_angstrom": {"Si1": 2.162}, "iao_charge": -0.15}, {"atom": "Si1", "bonds_angstrom": {"N2": 1.76, "C20": 1.884, "C8": 1.912, "Br252": 2.162}, "bond_angles_degrees": [102.3, 105.2, 108.4, 110.4, 111.9, 117.7], "iao_charge": 1.11, "iao_charge_in_the_clean_stack": 1.02}], "new_bonds_angstrom": {"Si1–Br252": 2.16}, "largest_move_of_a_host_atom_angstrom": {"within 5 Å": 0.28, "beyond": 0.11}, "included_correction_for_periodic_images_eV": 0.0, "near_atoms_angstrom": {"Si1": [0.61, 0.19, 0.87], "Br252": [-0.61, -0.19, -0.87], "N2": [0.5, 1.94, 1.03], "C20": [-0.32, -0.59, 2.31], "C8": [2.35, -0.58, 0.71], "Si11": [-1.09, 2.69, 0.84], "O210": [-1.76, 2.51, -0.64], "Si29": [-2.13, 0.05, 2.32], "O245": [1.25, -1.72, -2.56], "O229": [0.81, 0.81, -3.2], "Si19": [-0.3, -2.48, 2.33], "O207": [-2.23, -2.61, -0.49], "Si7": [2.25, -2.55, 0.74], "Si176": [3.48, 0.23, -0.62], "Si17": [1.45, 2.57, 2.37], "Si33": [0.55, 0.04, 3.89], "Si21": [3.21, 0.03, 2.36], "O197": [-2.77, -1.01, -2.69], "Si179": [-2.4, -2.46, -2.09]}}], "charges_tried_and_not_held_with_the_passivant": {"r²SCAN": {"+1": "a hole lay in the stack's own filled states, wholly or in part"}}, "run_times": ["r²SCAN relaxation in our DFT code, 5 runs (250 to 251 atoms): 35 to 96 s each on 16 vCPUs (AMD EPYC).", "search of the defect's forms with the learned potential PET-MAD, 3 runs (250 to 251 atoms): 278 to 410 s each on 16 vCPUs (AMD EPYC, Intel Xeon).", "r²SCAN single point with a search for lower states in our DFT code, 4 runs (250 to 251 atoms): 76 to 328 s each on 16 vCPUs (AMD EPYC, Intel Xeon).", "r²SCAN rough single points on the proposed forms in our DFT code, 2 runs (250 to 251 atoms): 62 to 67 s each on 16 vCPUs (Intel Xeon, Intel Xeon 6975P-C).", "HSE06 relaxation in our DFT code (251 atoms): 246 s on 16 vCPUs (AMD EPYC).", "HSE06 single point with a search for lower states in our DFT code, 4 runs (250 to 251 atoms): 25 to 39 s each on one H200.", "HSE06 relaxation in our DFT code, 3 runs (250 atoms): 13 to 22 s each on one H200.", "HISS single point with a search for lower states in our DFT code, 4 runs (250 to 251 atoms): 39 to 83 s each on one H200.", "TASK single point with a search for lower states in our DFT code, 4 runs (250 to 251 atoms): 71 to 154 s each on 16 vCPUs (AMD EPYC).", "r²SCAN relaxation in our DFT code, 3 runs (251 atoms): 11 to 14 s each on one H100.", "relaxations with a learned potential, and not DFT, 2 runs (251 atoms): 6 to 9 s each on one shared H100.", "r²SCAN single point with a search for lower states in our DFT code (251 atoms): 11 s on one H100.", "HSE06 relaxation in our DFT code (251 atoms): 12 s on one H100.", "HSE06 single point with a search for lower states in our DFT code (251 atoms): 29 s on one H100.", "HISS single point with a search for lower states in our DFT code (251 atoms): 43 s on one H100."]}